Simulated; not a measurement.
{"material": "Pd₂Ga on CdZnTe₂(110)", "family": "metallic compounds on III–V and II–VI semiconductors", "design": {"semiconductor": "CdZnTe2", "face": "(110)", "contact": "Pd2Ga"}, "name": "Pd₂Ga on CdZnTe₂(110)", "semiconductor": "CdZnTe2", "semiconductor_face": "(110)", "contact": "Pd2Ga", "contact_structure": "relaxed from COD 8102983", "contact_space_group": "Pnma", "spin": "none, so any magnetic order is left out", "terminating_element": null, "segregated_element": null, "method": "Periodic cells of alternating semiconductor and contact, each with two interfaces and its own orientation of the contact, which takes the strain. The learned potential PET-MAD chose each cell's endings and arrangement. Our DFT code then relaxed all but the semiconductor's middle in r²SCAN (PAW, 480 eV). A barrier joins r²SCAN's Fermi level to the bulk's HSE06 band edges through the electrostatic potential in that middle, with spin–orbit coupling in the valence edge. It and the interface energy are means of the cell's two interfaces. The interface energy is against the bulk semiconductor and the strained contact, whose strain energy is the learned potential's, at the chemical potentials given, which are in the middle of any range that is left free, and against the pure element for any added atoms. That with no reservoir has each cell at the potentials that favour it least, of those that the two crystals allow with the difference between the two mixed elements held as given. A relaxation has settled once its forces are under 0.12 eV/Å and the next step promises under 0.03 eV, or once they are under 0.35 eV/Å and two steps have gained under 0.03 eV.", "check_against_measurements": {"summary": "This method failed its comparison with measurements on such contacts. Against 47 published barriers of cleanly laid contacts on III–V crystals, nearly all pure metals and two on an antimony-covered face, it was 0.30 eV off (root mean square), and 0.19 eV too low on average. The difference between two contacts on one crystal was 0.22 eV off, which is worse than the 0.17 eV of predicting none, though the difference between two semiconductors under one metal did beat that. These compounds, the ordered alloys and interface energies are unchecked. So these values are this method's, and aren't known to be a real contact's.", "properties": {}}, "notes": ["every interface is clean and at 0 K; the search lets the outer 3 to 4 Å of each crystal mix, which for a reactive metal can take up most or all of the contact, as that may be only 11 Å thick", "the search is short and can miss the lowest arrangement, and the barriers have no image lowering or band bending", "the k-mesh is shifted to leave out the zone's centre, so states at a band's very edge aren't sampled; a negative barrier means that the Fermi level lies in the band, and its size is rough", "VASP supplied the band edges' small steps from the k-mesh to the true extrema, and the spin–orbit shift", "the two mixed elements' chemical potentials differ as the energies of formation of CdTe and ZnTe do, or as nearly as the contact allows", "CdZnTe₂ is an ordered crystal, which stands for the alloy with equal parts", "a parent compound's calculated gap is 0.2 to 0.4 eV too narrow, so this crystal's is probably narrower than the real alloy's", "the comparison with measurements above has no II–VI crystal; in a separate one, electron barriers on ZnS, ZnTe and CdTe were nearly 0.4 eV too low"], "electron_barrier_eV": 0.59, "hole_barrier_eV": 0.89, "hse06_band_gap_eV": 1.48, "interface_energy_J_per_m2": 0.91, "interface_energy_with_no_reservoir_J_per_m2": 1.06, "values_are": "means over the cells", "cells_without_a_result": 0, "barrier_standard_error_eV": 0.1, "barrier_standard_error_is": "from the 0.14 eV by which such a contact's cells usually scatter", "chemical_potentials_against_the_elements_eV": {"Cd": -0.56, "Zn": -0.56, "Te": -0.56, "Pd": -0.49, "Ga": -0.98}, "cells": [{"contact_face": "(010)", "contact_strains_percent": [0.0, -1.1], "area_angstrom2": 85.5, "formula": "Cd20Ga32Pd65Te39Zn18", "electron_barrier_eV": 0.63, "hole_barrier_eV": 0.85, "interface_energy_J_per_m2": 0.92, "rough_electron_barriers_at_the_semiconductors_upper_and_lower_faces_from_the_field_in_its_middle_eV": [0.71, 0.55], "k_mesh": [4, 2, 1], "largest_force_eV_per_angstrom": 0.05, "relaxation_settled": true, "thickest_mixed_layer_angstrom": 0.0, "contact_atoms": 97, "contact_atoms_over_3.6_angstrom_from_the_semiconductors": 73, "structure_from_the_learned_potential": {"lattice_angstrom": [[4.468, 6.376, 0.0], [-8.936, 6.376, 0.0], [2.78, -0.209, 45.569]], "species": ["Pd", "Pd", "Ga", "Pd", "Pd", "Pd", "Pd", "Pd", "Pd", "Ga", "Ga", "Ga", "Ga", "Pd", "Ga", "Ga", "Pd", "Ga", "Pd", "Pd", "Pd", "Pd", "Pd", "Pd", "Cd", "Cd", "Cd", "Te", "Te", "Te", "Te", "Te", "Zn", "Te", "Zn", "Zn", "Cd", "Cd", "Te", "Te", "Te", "Cd", "Zn", "Te", "Zn", "Te", "Zn", "Te", "Te", "Cd", "Te", "Cd", "Te", "Cd", "Zn", "Te", "Zn", "Te", "Zn", "Te", "Te", "Cd", "Te", "Cd", "Te", "Cd", "Zn", "Te", "Zn", "Te", "Zn", "Te", "Te", "Cd", "Te", "Cd", "Te", "Cd", "Zn", "Te", "Zn", "Te", "Zn", "Te", "Te", "Cd", "Te", "Cd", "Te", "Cd", "Zn", "Zn", "Zn", "Te", "Te", "Te", "Te", "Te", "Te", "Cd", "Cd", "Pd", "Ga", "Pd", "Pd", "Pd", "Pd", "Pd", "Pd", "Pd", "Ga", "Pd", "Ga", "Ga", "Pd", "Pd", "Pd", "Pd", "Ga", "Ga", "Ga", "Ga", "Pd", "Pd", "Pd", "Pd", "Pd", "Pd", "Pd", "Pd", "Ga", "Ga", "Pd", "Pd", "Ga", "Ga", "Pd", "Pd", "Ga", "Ga", "Ga", "Ga", "Pd", "Pd", "Pd", "Pd", "Pd", "Pd", "Pd", "Pd", "Pd", "Pd", "Pd", "Pd", "Ga", "Ga", "Pd", "Pd", "Ga", "Ga", "Pd", "Pd", "Ga", "Ga", "Ga", "Ga", "Pd", "Pd", "Pd", "Pd", "Pd", "Pd", "Pd", "Pd"], "cartesian_positions_angstrom": [[-3.501, 10.198, -19.013], [-2.797, 6.281, -18.961], [-1.067, 8.154, -18.874], [-6.817, 6.42, -18.928], [1.146, 6.927, -18.931], [-0.426, 1.199, -18.893], [-4.921, 4.319, -18.92], [1.72, 3.035, -18.904], [-2.314, 3.244, -18.844], [3.255, 5.08, -18.817], [-4.726, 7.962, -18.828], [-0.191, 4.737, -18.761], [-2.157, 10.847, -17.025], [-2.706, 8.364, -17.024], [-3.006, 4.815, -16.983], [-7.212, 7.863, -16.862], [-0.915, 6.236, -16.846], [2.439, 7.536, -16.829], [-5.254, 9.486, -16.838], [1.7, 5.119, -16.81], [0.281, 8.914, -16.798], [-4.313, 12.288, -16.765], [-4.988, 6.404, -16.769], [-0.315, 3.024, -16.708], [-2.324, 3.045, -14.636], [-1.771, 9.163, -14.654], [2.095, 3.21, -14.576], [-0.135, 5.051, -14.537], [-4.311, 11.015, -14.43], [-4.481, 5.088, -14.385], [-6.773, 7.861, -12.345], [2.233, 7.794, -12.336], [-4.474, 12.675, -12.315], [-2.189, 7.865, -12.218], [-4.476, 6.515, -12.161], [-0.008, 6.38, -12.152], [-2.249, 3.165, -10.088], [-6.7, 9.531, -10.059], [-4.489, 11.282, -10.042], [-4.448, 4.945, -10.024], [-0.002, 4.866, -10.008], [-2.218, 9.628, -10.004], [-4.462, 6.389, -7.785], [-2.228, 7.848, -7.819], [-8.949, 6.375, -7.809], [-6.708, 7.83, -7.819], [-0.002, 6.376, -7.799], [2.222, 7.845, -7.832], [-4.468, 4.912, -5.585], [-2.234, 9.564, -5.585], [-4.468, 11.288, -5.585], [2.234, 3.188, -5.585], [0.0, 4.912, -5.585], [-2.234, 3.188, -5.585], [-4.468, 6.376, -3.351], [-2.234, 7.841, -3.351], [-8.936, 6.376, -3.351], [-6.702, 7.841, -3.351], [0.0, 6.376, -3.351], [2.234, 7.841, -3.351], [-4.468, 4.912, -1.117], [-2.234, 9.564, -1.117], [-4.468, 11.288, -1.117], [2.234, 3.188, -1.117], [0.0, 4.912, -1.117], [-2.234, 3.188, -1.117], [-4.468, 6.376, 1.117], [-2.234, 7.841, 1.117], [-8.936, 6.376, 1.117], [-6.702, 7.841, 1.117], [0.0, 6.376, 1.117], [2.234, 7.841, 1.117], [-4.468, 4.912, 3.351], [-2.234, 9.564, 3.351], [-4.468, 11.288, 3.351], [2.234, 3.188, 3.351], [0.0, 4.912, 3.351], [-2.234, 3.188, 3.351], [-4.468, 6.376, 5.585], [-2.234, 7.841, 5.585], [-8.936, 6.376, 5.585], [-6.702, 7.841, 5.585], [0.0, 6.376, 5.585], [2.234, 7.841, 5.585], [-4.484, 4.897, 7.809], [-2.19, 9.438, 7.934], [-4.426, 11.189, 7.724], [2.216, 3.196, 7.822], [-0.0, 4.946, 7.824], [-2.226, 3.246, 7.77], [-0.036, 0.004, 9.793], [-0.109, 6.484, 9.998], [-4.386, 6.35, 10.029], [-6.683, 7.745, 9.993], [2.224, 7.83, 9.953], [-2.286, 7.949, 10.328], [0.153, 4.899, 12.156], [-4.541, 11.451, 12.158], [-4.383, 4.647, 12.205], [-1.288, 2.42, 12.372], [-6.507, 9.076, 12.417], [-2.433, 9.719, 12.495], [-2.176, 7.767, 14.199], [-0.637, 0.429, 14.276], [-2.169, 4.109, 14.365], [-4.077, 6.157, 14.373], [-4.494, 9.144, 14.401], [-0.179, 6.21, 14.431], [-0.448, 9.627, 14.44], [0.562, 3.139, 14.465], [-2.67, 11.117, 14.494], [-6.64, 7.223, 14.51], [1.572, 7.947, 14.544], [2.634, 4.624, 14.594], [-4.347, 11.349, 16.413], [-2.182, 6.283, 16.455], [-2.502, 9.18, 16.446], [-1.456, 2.306, 16.463], [-4.62, 7.627, 16.425], [-3.643, 4.179, 16.443], [0.754, 1.122, 16.407], [-0.268, 4.564, 16.425], [1.924, 6.018, 16.5], [-5.866, 5.414, 16.535], [-6.464, 9.39, 16.521], [0.023, 8.029, 16.594], [-6.63, 7.308, 18.491], [-2.159, 4.128, 18.513], [-0.568, 0.401, 18.489], [-5.04, 3.553, 18.537], [-2.847, 11.152, 18.509], [1.638, 7.973, 18.538], [0.462, 3.094, 18.484], [-4.028, 6.234, 18.549], [2.62, 4.576, 18.512], [-1.917, 7.756, 18.534], [-4.436, 9.17, 18.494], [-0.022, 5.996, 18.53], [-8.143, 7.438, 20.536], [-3.682, 4.247, 20.571], [-4.646, 7.671, 20.556], [-0.148, 4.474, 20.563], [-5.943, 5.475, 20.547], [-1.453, 2.292, 20.555], [-4.387, 11.293, 20.531], [0.086, 8.097, 20.574], [-6.535, 9.414, 20.536], [-2.057, 6.204, 20.568], [-2.52, 9.177, 20.568], [1.961, 5.998, 20.546], [-6.604, 7.328, 22.57], [-2.132, 4.118, 22.607], [-0.574, 0.37, 22.585], [-5.064, 3.577, 22.599], [-2.847, 11.169, 22.573], [1.642, 7.975, 22.598], [0.466, 3.046, 22.596], [-4.009, 6.239, 22.601], [2.574, 4.566, 22.59], [-1.862, 7.739, 22.587], [-4.482, 9.208, 22.584], [0.03, 5.997, 22.609], [-8.109, 7.423, 24.616], [-3.69, 4.283, 24.613], [-4.66, 7.677, 24.616], [-0.159, 4.455, 24.642], [-5.998, 5.505, 24.63], [-1.435, 2.26, 24.638], [-4.368, 11.265, 24.61], [0.124, 8.125, 24.633], [-6.545, 9.442, 24.675], [-2.052, 6.237, 24.639], [-2.527, 9.141, 24.596], [1.978, 5.962, 24.656]]}, "structure_relaxed_in_r2scan": {"lattice_angstrom": [[4.468, 6.376, 0.0], [-8.936, 6.376, 0.0], [2.799, -0.24, 45.559]], "species": ["Pd", "Pd", "Ga", "Pd", "Pd", "Pd", "Pd", "Pd", "Pd", "Ga", "Ga", "Ga", "Ga", "Pd", "Ga", "Ga", "Pd", "Ga", "Pd", "Pd", "Pd", "Pd", "Pd", "Pd", "Cd", "Cd", "Cd", "Te", "Te", "Te", "Te", "Te", "Zn", "Te", "Zn", "Zn", "Cd", "Cd", "Te", "Te", "Te", "Cd", "Zn", "Te", "Zn", "Te", "Zn", "Te", "Te", "Cd", "Te", "Cd", "Te", "Cd", "Zn", "Te", "Zn", "Te", "Zn", "Te", "Te", "Cd", "Te", "Cd", "Te", "Cd", "Zn", "Te", "Zn", "Te", "Zn", "Te", "Te", "Cd", "Te", "Cd", "Te", "Cd", "Zn", "Te", "Zn", "Te", "Zn", "Te", "Te", "Cd", "Te", "Cd", "Te", "Cd", "Zn", "Zn", "Zn", "Te", "Te", "Te", "Te", "Te", "Te", "Cd", "Cd", "Pd", "Ga", "Pd", "Pd", "Pd", "Pd", "Pd", "Pd", "Pd", "Ga", "Pd", "Ga", "Ga", "Pd", "Pd", "Pd", "Pd", "Ga", "Ga", "Ga", "Ga", "Pd", "Pd", "Pd", "Pd", "Pd", "Pd", "Pd", "Pd", "Ga", "Ga", "Pd", "Pd", "Ga", "Ga", "Pd", "Pd", "Ga", "Ga", "Ga", "Ga", "Pd", "Pd", "Pd", "Pd", "Pd", "Pd", "Pd", "Pd", "Pd", "Pd", "Pd", "Pd", "Ga", "Ga", "Pd", "Pd", "Ga", "Ga", "Pd", "Pd", "Ga", "Ga", "Ga", "Ga", "Pd", "Pd", "Pd", "Pd", "Pd", "Pd", "Pd", "Pd"], "cartesian_positions_angstrom": [[-3.538, 10.246, -18.987], [-2.818, 6.302, -18.947], [-1.066, 8.14, -18.899], [-6.795, 6.464, -18.934], [1.14, 6.951, -18.916], [-0.432, 1.217, -18.885], [-4.939, 4.316, -18.931], [1.7, 3.067, -18.872], [-2.298, 3.284, -18.841], [3.238, 5.101, -18.824], [-4.695, 7.987, -18.849], [-0.177, 4.756, -18.76], [-2.135, 10.862, -17.031], [-2.678, 8.384, -17.045], [-3.016, 4.829, -16.988], [-7.215, 7.86, -16.856], [-0.911, 6.219, -16.831], [2.454, 7.554, -16.834], [-5.259, 9.461, -16.815], [1.74, 5.152, -16.785], [0.294, 8.905, -16.821], [-4.31, 12.283, -16.767], [-4.972, 6.413, -16.781], [-0.308, 3.052, -16.683], [-2.367, 3.031, -14.658], [-1.682, 9.109, -14.685], [2.088, 3.187, -14.58], [-0.142, 4.989, -14.541], [-4.303, 10.974, -14.451], [-4.474, 5.103, -14.371], [-6.792, 7.84, -12.343], [2.212, 7.782, -12.35], [-4.508, 12.65, -12.356], [-2.18, 7.86, -12.229], [-4.477, 6.516, -12.163], [-0.012, 6.357, -12.152], [-2.256, 3.15, -10.111], [-6.702, 9.519, -10.077], [-4.494, 11.276, -10.058], [-4.443, 4.947, -10.02], [-0.006, 4.851, -10.001], [-2.215, 9.631, -10.033], [-4.457, 6.391, -7.789], [-2.227, 7.859, -7.826], [-8.95, 6.369, -7.822], [-6.707, 7.83, -7.819], [-0.007, 6.378, -7.804], [2.223, 7.844, -7.836], [-4.468, 4.912, -5.585], [-2.234, 9.564, -5.585], [-4.468, 11.288, -5.585], [2.234, 3.188, -5.585], [0.0, 4.912, -5.585], [-2.234, 3.188, -5.585], [-4.468, 6.376, -3.351], [-2.234, 7.841, -3.351], [-8.936, 6.376, -3.351], [-6.702, 7.841, -3.351], [0.0, 6.376, -3.351], [2.234, 7.841, -3.351], [-4.468, 4.912, -1.117], [-2.234, 9.564, -1.117], [-4.468, 11.288, -1.117], [2.234, 3.188, -1.117], [0.0, 4.912, -1.117], [-2.234, 3.188, -1.117], [-4.468, 6.376, 1.117], [-2.234, 7.841, 1.117], [-8.936, 6.376, 1.117], [-6.702, 7.841, 1.117], [0.0, 6.376, 1.117], [2.234, 7.841, 1.117], [-4.468, 4.912, 3.351], [-2.234, 9.564, 3.351], [-4.468, 11.288, 3.351], [2.234, 3.188, 3.351], [0.0, 4.912, 3.351], [-2.234, 3.188, 3.351], [-4.468, 6.376, 5.585], [-2.234, 7.841, 5.585], [-8.936, 6.376, 5.585], [-6.702, 7.841, 5.585], [0.0, 6.376, 5.585], [2.234, 7.841, 5.585], [-4.487, 4.894, 7.805], [-2.19, 9.436, 7.937], [-4.426, 11.186, 7.718], [2.212, 3.194, 7.834], [-0.007, 4.947, 7.827], [-2.231, 3.236, 7.79], [-0.04, -0.011, 9.805], [-0.145, 6.483, 10.009], [-4.397, 6.341, 10.046], [-6.69, 7.749, 9.996], [2.214, 7.806, 9.962], [-2.314, 7.961, 10.326], [0.1, 4.902, 12.184], [-4.555, 11.459, 12.186], [-4.373, 4.626, 12.19], [-1.325, 2.422, 12.386], [-6.471, 9.054, 12.44], [-2.435, 9.732, 12.484], [-2.2, 7.755, 14.182], [-0.615, 0.474, 14.285], [-2.16, 4.111, 14.407], [-4.077, 6.143, 14.366], [-4.482, 9.132, 14.405], [-0.19, 6.241, 14.448], [-0.431, 9.579, 14.405], [0.599, 3.223, 14.437], [-2.638, 11.083, 14.503], [-6.658, 7.2, 14.514], [1.585, 7.949, 14.566], [2.698, 4.636, 14.619], [-4.319, 11.382, 16.409], [-2.204, 6.277, 16.47], [-2.497, 9.162, 16.431], [-1.426, 2.297, 16.47], [-4.608, 7.62, 16.432], [-3.676, 4.179, 16.442], [0.762, 1.136, 16.434], [-0.299, 4.578, 16.439], [1.903, 6.0, 16.508], [-5.858, 5.422, 16.539], [-6.44, 9.365, 16.5], [0.032, 8.052, 16.614], [-6.626, 7.306, 18.509], [-2.171, 4.108, 18.496], [-0.582, 0.402, 18.491], [-5.074, 3.569, 18.552], [-2.837, 11.167, 18.518], [1.652, 7.96, 18.541], [0.487, 3.116, 18.47], [-4.022, 6.246, 18.572], [2.639, 4.561, 18.495], [-1.908, 7.753, 18.544], [-4.428, 9.2, 18.487], [-0.038, 6.02, 18.533], [-8.158, 7.45, 20.532], [-3.691, 4.266, 20.568], [-4.654, 7.682, 20.56], [-0.178, 4.481, 20.552], [-5.934, 5.476, 20.566], [-1.44, 2.29, 20.549], [-4.376, 11.314, 20.534], [0.104, 8.123, 20.578], [-6.523, 9.405, 20.53], [-2.052, 6.192, 20.577], [-2.532, 9.164, 20.578], [1.942, 5.966, 20.53], [-6.629, 7.323, 22.565], [-2.154, 4.1, 22.608], [-0.599, 0.374, 22.58], [-5.084, 3.599, 22.595], [-2.847, 11.16, 22.587], [1.649, 7.969, 22.596], [0.473, 3.072, 22.579], [-3.999, 6.28, 22.609], [2.569, 4.572, 22.586], [-1.831, 7.741, 22.593], [-4.509, 9.235, 22.581], [0.032, 6.01, 22.6], [-8.118, 7.422, 24.609], [-3.712, 4.297, 24.612], [-4.673, 7.693, 24.618], [-0.16, 4.459, 24.632], [-5.979, 5.509, 24.628], [-1.402, 2.255, 24.627], [-4.361, 11.277, 24.617], [0.135, 8.155, 24.631], [-6.543, 9.431, 24.668], [-2.029, 6.204, 24.622], [-2.544, 9.119, 24.601], [1.967, 5.946, 24.666]]}}, {"contact_face": "(001)", "contact_strains_percent": [-0.9, -4.0], "area_angstrom2": 85.5, "formula": "Cd22Ga24Pd49Te39Zn20", "electron_barrier_eV": 0.54, "hole_barrier_eV": 0.93, "interface_energy_J_per_m2": 0.9, "rough_electron_barriers_at_the_semiconductors_upper_and_lower_faces_from_the_field_in_its_middle_eV": [0.62, 0.47], "k_mesh": [4, 2, 1], "largest_force_eV_per_angstrom": 0.072, "relaxation_settled": true, "thickest_mixed_layer_angstrom": 0.0, "contact_atoms": 73, "contact_atoms_over_3.6_angstrom_from_the_semiconductors": 42, "structure_from_the_learned_potential": {"lattice_angstrom": [[4.468, 6.376, 0.0], [-8.936, 6.376, 0.0], [-2.954, 1.08, 41.884]], "species": ["Ga", "Ga", "Ga", "Ga", "Pd", "Pd", "Pd", "Pd", "Pd", "Pd", "Pd", "Pd", "Ga", "Ga", "Ga", "Ga", "Pd", "Pd", "Pd", "Pd", "Pd", "Cd", "Cd", "Te", "Zn", "Cd", "Te", "Te", "Te", "Zn", "Te", "Zn", "Te", "Zn", "Cd", "Te", "Cd", "Te", "Te", "Cd", "Zn", "Te", "Zn", "Te", "Zn", "Te", "Te", "Cd", "Te", "Cd", "Te", "Cd", "Zn", "Te", "Zn", "Te", "Zn", "Te", "Te", "Cd", "Te", "Cd", "Te", "Cd", "Zn", "Te", "Zn", "Te", "Zn", "Te", "Te", "Cd", "Te", "Cd", "Te", "Cd", "Zn", "Te", "Zn", "Te", "Zn", "Te", "Te", "Cd", "Te", "Cd", "Te", "Cd", "Zn", "Te", "Zn", "Zn", "Te", "Te", "Te", "Te", "Cd", "Cd", "Te", "Cd", "Cd", "Zn", "Pd", "Pd", "Pd", "Pd", "Ga", "Ga", "Ga", "Ga", "Pd", "Pd", "Pd", "Pd", "Pd", "Pd", "Pd", "Pd", "Ga", "Ga", "Ga", "Ga", "Pd", "Pd", "Pd", "Pd", "Pd", "Pd", "Pd", "Pd", "Ga", "Ga", "Ga", "Ga", "Pd", "Pd", "Pd", "Pd", "Pd", "Pd", "Pd", "Pd", "Ga", "Ga", "Ga", "Ga", "Pd", "Pd", "Pd", "Pd", "Pd", "Pd", "Pd", "Pd"], "cartesian_positions_angstrom": [[-5.978, 9.386, -18.982], [-1.546, 6.195, -18.817], [-8.261, 6.23, -18.855], [-3.715, 2.949, -18.779], [0.534, 4.692, -18.58], [-6.278, 4.745, -18.572], [-3.905, 7.88, -18.487], [-1.662, 1.523, -18.377], [-4.373, 10.526, -17.461], [-6.558, 7.527, -17.412], [-1.889, 4.149, -17.299], [0.196, 7.208, -17.232], [-4.502, 5.803, -17.263], [-2.066, 9.021, -17.247], [2.31, 5.73, -17.255], [0.242, 2.652, -17.16], [-4.371, 3.449, -16.306], [-0.09, 0.291, -16.289], [-2.386, 6.706, -16.149], [2.115, 3.682, -15.872], [-6.598, 5.172, -15.688], [-4.576, 8.347, -15.654], [-2.222, 1.961, -15.44], [-0.109, 5.312, -15.037], [-7.174, 7.624, -14.87], [-1.807, 9.071, -14.466], [-4.127, 5.333, -14.378], [-4.531, 11.118, -14.36], [2.253, 7.868, -12.548], [0.06, 6.338, -12.451], [-6.784, 7.809, -12.264], [4.38, 6.326, -12.126], [-2.161, 7.84, -12.051], [-4.492, 6.519, -11.987], [-2.195, 3.139, -10.211], [-0.016, 4.931, -10.154], [2.17, 3.212, -10.027], [-4.504, 11.252, -9.949], [-4.41, 4.9, -9.948], [-2.206, 9.655, -9.892], [-4.463, 6.403, -7.753], [-2.217, 7.819, -7.779], [-8.97, 6.403, -7.767], [-6.717, 7.835, -7.832], [0.02, 6.354, -7.846], [2.22, 7.876, -7.891], [-4.468, 4.912, -5.585], [-2.234, 9.564, -5.585], [-4.468, 11.288, -5.585], [2.234, 3.188, -5.585], [0.0, 4.912, -5.585], [-2.234, 3.188, -5.585], [-4.468, 6.376, -3.351], [-2.234, 7.841, -3.351], [-8.936, 6.376, -3.351], [-6.702, 7.841, -3.351], [0.0, 6.376, -3.351], [2.234, 7.841, -3.351], [-4.468, 4.912, -1.117], [-2.234, 9.564, -1.117], [-4.468, 11.288, -1.117], [2.234, 3.188, -1.117], [0.0, 4.912, -1.117], [-2.234, 3.188, -1.117], [-4.468, 6.376, 1.117], [-2.234, 7.841, 1.117], [-8.936, 6.376, 1.117], [-6.702, 7.841, 1.117], [0.0, 6.376, 1.117], [2.234, 7.841, 1.117], [-4.468, 4.912, 3.351], [-2.234, 9.564, 3.351], [-4.468, 11.288, 3.351], [2.234, 3.188, 3.351], [0.0, 4.912, 3.351], [-2.234, 3.188, 3.351], [-4.468, 6.376, 5.585], [-2.234, 7.841, 5.585], [-8.936, 6.376, 5.585], [-6.702, 7.841, 5.585], [0.0, 6.376, 5.585], [2.234, 7.841, 5.585], [-4.453, 4.909, 7.828], [-2.18, 9.504, 7.914], [-4.424, 11.272, 7.793], [2.248, 3.261, 7.746], [-0.055, 4.835, 7.721], [-2.296, 3.127, 7.845], [-0.028, 0.126, 9.873], [-6.623, 7.807, 9.892], [-0.047, 6.246, 9.924], [-4.352, 6.315, 10.076], [2.118, 7.824, 10.113], [-2.156, 7.871, 10.266], [0.013, 4.532, 12.039], [-4.331, 11.628, 12.273], [0.461, 8.64, 12.383], [-6.3, 8.771, 12.452], [-4.377, 5.232, 12.533], [-2.308, 7.917, 13.304], [-0.057, 1.604, 13.512], [2.283, 4.939, 13.75], [-6.61, 6.301, 13.853], [-2.119, 3.404, 14.021], [0.017, 6.399, 14.016], [-4.394, 9.639, 14.178], [2.008, 7.478, 15.064], [-4.723, 7.333, 15.079], [-2.279, 10.551, 15.112], [-0.131, 4.207, 15.213], [-6.925, 8.95, 15.186], [-0.2, 8.948, 15.162], [-2.491, 5.85, 15.235], [-4.544, 12.186, 15.34], [-2.8, 8.436, 16.294], [1.781, 5.275, 16.312], [-0.538, 2.049, 16.363], [-4.978, 5.24, 16.4], [-2.932, 3.76, 16.667], [-0.723, 6.961, 16.682], [-5.163, 10.111, 16.74], [-7.368, 6.979, 16.793], [1.523, 7.755, 17.592], [-2.942, 10.946, 17.608], [-0.701, 4.589, 17.615], [-5.146, 7.746, 17.632], [3.771, 6.167, 18.159], [-0.714, 9.332, 18.061], [1.547, 2.981, 18.092], [-2.925, 6.174, 18.117], [-0.67, 2.164, 19.003], [-5.116, 5.306, 19.049], [1.555, 5.348, 18.998], [-2.889, 8.532, 19.02], [-7.211, 6.842, 19.366], [-2.803, 3.657, 19.311], [-5.0, 10.02, 19.347], [-0.539, 6.868, 19.331], [2.068, 7.381, 20.405], [-2.42, 10.562, 20.433], [-0.218, 4.213, 20.374], [-4.613, 7.36, 20.449], [-4.509, 12.075, 20.723], [-0.037, 8.878, 20.76], [-6.713, 8.858, 20.752], [-2.319, 5.725, 20.697], [-0.001, 1.706, 21.613], [-4.506, 4.847, 21.66], [2.204, 4.849, 21.571], [-2.231, 8.091, 21.697], [-6.719, 6.42, 22.205], [-2.26, 3.277, 22.136], [-4.46, 9.657, 22.172], [-0.002, 6.491, 22.134]]}, "structure_relaxed_in_r2scan": {"lattice_angstrom": [[4.468, 6.376, 0.0], [-8.936, 6.376, 0.0], [-2.986, 1.124, 41.911]], "species": ["Ga", "Ga", "Ga", "Ga", "Pd", "Pd", "Pd", "Pd", "Pd", "Pd", "Pd", "Pd", "Ga", "Ga", "Ga", "Ga", "Pd", "Pd", "Pd", "Pd", "Pd", "Cd", "Cd", "Te", "Zn", "Cd", "Te", "Te", "Te", "Zn", "Te", "Zn", "Te", "Zn", "Cd", "Te", "Cd", "Te", "Te", "Cd", "Zn", "Te", "Zn", "Te", "Zn", "Te", "Te", "Cd", "Te", "Cd", "Te", "Cd", "Zn", "Te", "Zn", "Te", "Zn", "Te", "Te", "Cd", "Te", "Cd", "Te", "Cd", "Zn", "Te", "Zn", "Te", "Zn", "Te", "Te", "Cd", "Te", "Cd", "Te", "Cd", "Zn", "Te", "Zn", "Te", "Zn", "Te", "Te", "Cd", "Te", "Cd", "Te", "Cd", "Zn", "Te", "Zn", "Zn", "Te", "Te", "Te", "Te", "Cd", "Cd", "Te", "Cd", "Cd", "Zn", "Pd", "Pd", "Pd", "Pd", "Ga", "Ga", "Ga", "Ga", "Pd", "Pd", "Pd", "Pd", "Pd", "Pd", "Pd", "Pd", "Ga", "Ga", "Ga", "Ga", "Pd", "Pd", "Pd", "Pd", "Pd", "Pd", "Pd", "Pd", "Ga", "Ga", "Ga", "Ga", "Pd", "Pd", "Pd", "Pd", "Pd", "Pd", "Pd", "Pd", "Ga", "Ga", "Ga", "Ga", "Pd", "Pd", "Pd", "Pd", "Pd", "Pd", "Pd", "Pd"], "cartesian_positions_angstrom": [[-5.921, 9.347, -19.049], [-1.528, 6.185, -18.836], [-8.225, 6.205, -18.852], [-3.687, 2.916, -18.801], [0.541, 4.684, -18.595], [-6.286, 4.743, -18.552], [-3.889, 7.875, -18.515], [-1.657, 1.532, -18.338], [-4.412, 10.51, -17.473], [-6.547, 7.571, -17.413], [-1.894, 4.167, -17.301], [0.194, 7.175, -17.201], [-4.539, 5.844, -17.245], [-2.114, 9.032, -17.24], [2.307, 5.727, -17.245], [0.255, 2.668, -17.138], [-4.403, 3.47, -16.368], [-0.07, 0.284, -16.287], [-2.411, 6.718, -16.152], [2.107, 3.707, -15.801], [-6.585, 5.192, -15.648], [-4.571, 8.358, -15.655], [-2.259, 1.959, -15.46], [-0.095, 5.28, -15.008], [-7.168, 7.632, -14.87], [-1.772, 9.076, -14.47], [-4.111, 5.26, -14.342], [-4.509, 11.128, -14.338], [2.248, 7.877, -12.531], [0.067, 6.339, -12.468], [-6.795, 7.813, -12.25], [4.37, 6.334, -12.134], [-2.162, 7.838, -12.054], [-4.51, 6.519, -12.018], [-2.206, 3.147, -10.224], [-0.015, 4.935, -10.145], [2.165, 3.213, -10.03], [-4.509, 11.253, -9.946], [-4.414, 4.913, -9.947], [-2.206, 9.657, -9.919], [-4.461, 6.407, -7.765], [-2.216, 7.83, -7.778], [-8.972, 6.405, -7.778], [-6.716, 7.837, -7.822], [0.017, 6.356, -7.855], [2.219, 7.88, -7.884], [-4.468, 4.912, -5.585], [-2.234, 9.564, -5.585], [-4.468, 11.288, -5.585], [2.234, 3.188, -5.585], [0.0, 4.912, -5.585], [-2.234, 3.188, -5.585], [-4.468, 6.376, -3.351], [-2.234, 7.841, -3.351], [-8.936, 6.376, -3.351], [-6.702, 7.841, -3.351], [0.0, 6.376, -3.351], [2.234, 7.841, -3.351], [-4.468, 4.912, -1.117], [-2.234, 9.564, -1.117], [-4.468, 11.288, -1.117], [2.234, 3.188, -1.117], [0.0, 4.912, -1.117], [-2.234, 3.188, -1.117], [-4.468, 6.376, 1.117], [-2.234, 7.841, 1.117], [-8.936, 6.376, 1.117], [-6.702, 7.841, 1.117], [0.0, 6.376, 1.117], [2.234, 7.841, 1.117], [-4.468, 4.912, 3.351], [-2.234, 9.564, 3.351], [-4.468, 11.288, 3.351], [2.234, 3.188, 3.351], [0.0, 4.912, 3.351], [-2.234, 3.188, 3.351], [-4.468, 6.376, 5.585], [-2.234, 7.841, 5.585], [-8.936, 6.376, 5.585], [-6.702, 7.841, 5.585], [0.0, 6.376, 5.585], [2.234, 7.841, 5.585], [-4.46, 4.906, 7.805], [-2.187, 9.501, 7.918], [-4.427, 11.273, 7.783], [2.243, 3.264, 7.758], [-0.056, 4.843, 7.717], [-2.3, 3.133, 7.852], [-0.046, 0.13, 9.87], [-6.63, 7.79, 9.871], [-0.046, 6.258, 9.928], [-4.351, 6.309, 10.063], [2.124, 7.831, 10.097], [-2.16, 7.876, 10.249], [0.052, 4.542, 12.016], [-4.317, 11.579, 12.25], [0.52, 8.654, 12.432], [-6.277, 8.747, 12.434], [-4.392, 5.208, 12.477], [-2.274, 7.876, 13.331], [-0.013, 1.573, 13.528], [2.297, 4.906, 13.745], [-6.592, 6.278, 13.809], [-2.063, 3.333, 14.11], [0.057, 6.381, 14.016], [-4.366, 9.609, 14.149], [2.036, 7.439, 15.068], [-4.725, 7.312, 15.066], [-2.254, 10.53, 15.089], [-0.075, 4.191, 15.219], [-6.898, 8.92, 15.189], [-0.197, 8.912, 15.201], [-2.461, 5.829, 15.246], [-4.507, 12.154, 15.335], [-2.806, 8.421, 16.278], [1.804, 5.27, 16.314], [-0.534, 2.034, 16.361], [-4.987, 5.236, 16.404], [-2.961, 3.772, 16.696], [-0.75, 6.963, 16.737], [-5.189, 10.133, 16.76], [-7.416, 6.992, 16.841], [1.513, 7.751, 17.567], [-2.957, 10.938, 17.578], [-0.709, 4.592, 17.591], [-5.162, 7.759, 17.585], [3.763, 6.18, 18.203], [-0.743, 9.343, 18.084], [1.542, 2.989, 18.127], [-2.948, 6.194, 18.124], [-0.71, 2.197, 19.01], [-5.134, 5.336, 19.06], [1.507, 5.384, 18.999], [-2.931, 8.554, 19.03], [-7.192, 6.838, 19.389], [-2.826, 3.666, 19.322], [-4.995, 10.021, 19.37], [-0.559, 6.887, 19.37], [2.039, 7.412, 20.414], [-2.42, 10.57, 20.419], [-0.271, 4.25, 20.375], [-4.628, 7.381, 20.463], [-4.476, 12.065, 20.77], [-0.027, 8.882, 20.792], [-6.71, 8.854, 20.768], [-2.333, 5.728, 20.71], [-0.027, 1.726, 21.601], [-4.516, 4.855, 21.674], [2.193, 4.87, 21.538], [-2.233, 8.11, 21.711], [-6.74, 6.432, 22.267], [-2.286, 3.299, 22.204], [-4.466, 9.704, 22.223], [-0.007, 6.531, 22.201]]}}], "notes_on_the_results": {"notes": ["the search could add or remove atoms at the chemical potentials given, as if from a reservoir, and the interface energy includes what that gained; had the two crystals been their only source, with pure elements left over or the alloy's proportions shifted, the same cells would give 1.06 J/m², or less if those elements reacted in turn"]}, "run_times": ["structure search with the learned potential PET-MAD, 2 runs (154 to 174 atoms): 848 to 1,003 s each on 16 vCPUs (AMD EPYC).", "r²SCAN relaxation in our DFT code (174 atoms): 170 s on 60 vCPUs (AMD EPYC).", "r²SCAN single point in our DFT code (174 atoms): 498 s on 60 vCPUs (AMD EPYC).", "r²SCAN relaxation in our DFT code (154 atoms): 218 s on 16 vCPUs (AMD EPYC).", "r²SCAN single point in our DFT code (154 atoms): 172 s on 60 vCPUs (AMD EPYC)."]}